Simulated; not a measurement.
{"formula": "C13H13N3O2", "space_group": "P2_1", "property": "orbital make-up of the electronic states", "method": {"name": "r²SCAN+rVV10, with Löwdin's projections of the states", "program": "our DFT code", "known_error": "In our tests on 61 crystals, our DFT code and VASP agreed within 0.05 eV on a centre and 1 point on a share nine times in ten, but another choice of orbitals often changes a share by 10 to 60% of itself, and typically moves a centre by 0.1 eV, or by 0.3 for an early metal's d and 0.7 for a metal's p."}, "notes": ["Our DFT code projects the states on free atoms' orbitals, made orthogonal by Löwdin's method, and our own script averages over energy, so counts and shares are approximate.", "A shell's centre is the mean energy of the middle 80% of its filled states, over all its element's atoms, and its marks are the means around their 10% and 90% points. Its count includes its share of the bonds, so a formally empty shell has one too.", "Energies are from the valence-band top, and states are counted down to −12 eV. A shell may have gaps between its marks, so its centre is a mean and needn't be a level. Weight in a distant band can pull a mark far out, and the centre too.", "The shares of the highest filled and the lowest empty state are means over any states that are degenerate with them. Those within 0.3 eV can differ, since a flatter band nearby can outweigh that state.", "The rest of the states lies in shells that aren't named, such as most elements' outer s, or in no orbital, as between the atoms.", "The remaining notes are on the crystal's structure and ground state.", "In a crystal of molecules, the gap in r²SCAN+rVV10 was typically 35 to 45% narrower than by G₀W₀ in our tests."], "caution": "Some of these results are doubtful; see the notes after them.", "values": {"filled_shells": {"C 2p": {"electrons_per_atom": 2.8, "centre_eV": -4.93, "lower_mark_eV": -9.5, "upper_mark_eV": -1.2}, "H 1s": {"electrons_per_atom": 0.7, "centre_eV": -5.77, "lower_mark_eV": -10.1, "upper_mark_eV": -3.0}, "O 2p": {"electrons_per_atom": 4.4, "centre_eV": -3.65, "lower_mark_eV": -8.5, "upper_mark_eV": -1.5}, "N 2p": {"electrons_per_atom": 3.0, "centre_eV": -5.3, "lower_mark_eV": -9.5, "upper_mark_eV": -0.7}}, "shares_within_0.3_eV_of_the_valence_band_top_percent": {"C 2p": 45, "N 2p": 42, "O 2p": 9, "H 1s": 2, "the rest": 2}, "shares_within_0.3_eV_of_the_conduction_band_bottom_percent": {"O 2p": 39, "N 2p": 32, "C 2p": 25, "H 1s": 1, "the rest": 3}, "shares_of_the_highest_filled_state_percent": {"C 2p": 47, "N 2p": 40, "O 2p": 9, "H 1s": 2, "the rest": 2}, "shares_of_the_lowest_empty_state_percent": {"O 2p": 39, "N 2p": 33, "C 2p": 25, "H 1s": 1, "the rest": 3}}, "structure": {"cell": {"a": 5.179, "b": 6.253, "c": 17.541, "beta": 92.66}, "sites": [["C", "2a", 0.0182, 0, 0.1666], ["C", "2a", 0.1163, 0.393, 0.8925], ["C", "2a", 0.1209, 0.8954, 0.6011], ["C", "2a", 0.1524, 0.7742, 0.5358], ["C", "2a", 0.2698, 0.0329, 0.7301], ["C", "2a", 0.2873, 0.7639, 0.833], ["C", "2a", 0.3027, 0.8877, 0.662], ["C", "2a", 0.3453, 0.4813, 0.9246], ["C", "2a", 0.3687, 0.6439, 0.5306], ["C", "2a", 0.4022, 0.2458, 0.7159], ["C", "2a", 0.4302, 0.6694, 0.8952], ["C", "2a", 0.4485, 0.1366, 0.4088], ["C", "2a", 0.4803, 0.2579, 0.3434], ["H", "2a", 0.0059, 0.7805, 0.4896], ["H", "2a", 0.0495, 0.4949, 0.3945], ["H", "2a", 0.0623, 0.0588, 0.7362], ["H", "2a", 0.1975, 0.9339, 0.1906], ["H", "2a", 0.2794, 0.0359, 0.4126], ["H", "2a", 0.3124, 0.3239, 0.6659], ["H", "2a", 0.3349, 0.2508, 0.2967], ["H", "2a", 0.3896, 0.3533, 0.7646], ["H", "2a", 0.393, 0.2442, 0.0828], ["H", "2a", 0.3964, 0.5483, 0.4801], ["H", "2a", 0.394, 0.7197, 0.2952], ["H", "2a", 0.4519, 0.4016, 0.9708], ["H", "2a", 0.4544, 0.5026, 0.1769], ["O", "2a", 0.1482, 0.0991, 0.9702], ["O", "2a", 0.1872, 0.6254, 0.1079], ["N", "2a", 0.0213, 0.1951, 0.9199], ["N", "2a", 0.0636, 0.6806, 0.8034], ["N", "2a", 0.3767, 0.9428, 0.8009]], "relaxed_in": "r²SCAN+rVV10", "starting_structure": "a measured one from the Crystallography Open Database"}, "ground_state": {"method": "r²SCAN+rVV10", "program": "our DFT code", "energy_above_hull_meV_per_atom": 284, "magnetic_order": "none"}, "notes_on_the_results": {"notes": ["What a shell has below the lowest energy that is counted, as in the 2s bands of N, O and F, is left out, so its count can be short. That limit may run through a band here, so the marks and centres of H 1s may depend on it."]}, "run_times": {"this_property": ["Our DFT code, r²SCAN+rVV10 single point with density of states (62 atoms, 60 k-points, 396-point k-mesh for the density of states): 3.8 min on 16 vCPUs (Intel Xeon)."]}}